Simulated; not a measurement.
{"formula": "La2B4O9", "space_group": "P-1", "property": "band gap under pressure", "method": {"name": "r²SCAN, from cells of slightly less and more volume with the shape and atoms relaxed, at 0 K", "program": "dft", "known_error": "In our tests of r²SCAN on nine mostly stiff crystals without moments, the gap's dE/d ln V was on average 1.0 eV from the measured one and its dE/dP 7 meV per GPa, though a soft crystal's error per GPa can be many times that."}, "notes": ["The remaining notes are on the crystal's structure and ground state.", "The gap in r²SCAN is typically 20 to 30% too narrow, by our tests."], "values": {"gap_slope_with_pressure_meV_per_GPa": 49.2, "gap_slope_with_log_volume_eV": -6.76, "least_direct_gap_slope_with_log_volume_eV": -6.6, "hydrostatic_bulk_modulus_GPa": 137}, "structure": {"cell": {"a": 6.348, "b": 6.722, "c": 7.707, "alpha": 101.7, "beta": 96.57, "gamma": 102.61}, "sites": [["La", "2i", 0.0414, 0.0936, 0.2811], ["La", "2i", 0.3853, 0.679, 0.3565], ["B", "2i", 0.1291, 0.3574, 0.6579], ["B", "2i", 0.1632, 0.6689, 0.9239], ["B", "2i", 0.2233, 0.3352, 0.9804], ["B", "2i", 0.4928, 0.1568, 0.1824], ["O", "2i", 0.008, 0.7734, 0.0132], ["O", "2i", 0.0485, 0.5327, 0.7508], ["O", "2i", 0.0676, 0.8102, 0.4337], ["O", "2i", 0.257, 0.2675, 0.7957], ["O", "2i", 0.2688, 0.5605, 0.0341], ["O", "2i", 0.2764, 0.4061, 0.5319], ["O", "2i", 0.3181, 0.8494, 0.8849], ["O", "2i", 0.353, 0.2763, 0.1308], ["O", "2i", 0.4389, 0.0586, 0.3161]], "relaxed_in": "r²SCAN", "starting_structure": "a calculated one from the Materials Project"}, "ground_state": {"method": "r²SCAN", "program": "dft", "energy_above_hull_meV_per_atom": 5, "band_gap_eV": 5.29, "magnetic_order": "none"}, "notes_on_the_results": {"notes": ["With 2% less and more volume (steps of 0.02 in ln V), and the shape and atoms relaxed, the pressure changes by +2.90 and −2.60 GPa, which is a bulk modulus of 137 GPa. Each 1% of volume changes a by 0.31%, b by 0.40% and c by 0.20%, and the angles too.", "The r²SCAN gap changes by +132 meV when squeezed and by −139 meV when stretched, so dE/d ln V is −6.76 eV and dE/dP is 49.2 meV per GPa.", "The least direct gap changes by +128 meV when squeezed and by −136 meV when stretched, so its dE/d ln V is −6.60 eV and its dE/dP is 48.1 meV per GPa."]}, "run_times": {"this_property": ["r²SCAN relaxation in a fixed cell, 9 runs (30 atoms, 120 k-points): from 24 s (3 steps) to 52 s (6 steps) on 16 vCPUs (AMD EPYC), summing to 5.8 min.", "r²SCAN single point with band energies, 3 runs (30 atoms, 36 k-points): from 9 s (bands at 39 k-points) to 14 s (bands at 85 k-points) on 16 vCPUs (AMD EPYC), summing to 32 s.", "Together these used 1.7 vCPU-hours."]}}